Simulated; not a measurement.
{"material": "LuOs2Si2", "space_group": "I4/mmm (139)", "method": "Plane-wave PAW DFT in our DFT code, on a perfect, fully ordered crystal, which may really be disordered, or stable only at another pressure or temperature. The main method, r²SCAN, relaxed it at 0 K within its space group, and searched its primitive cell for a lower electronic or magnetic state. Its Fermi surface is in r²SCAN, PBEsol, LAK (the meta-GGA of Lebeda, Aschebrock and Kümmel), HSE06 and r²SCAN with spin–orbit coupling, all from that structure and any moments, with no further search. Spin–orbit coupling is left out unless it's named. The interpolated bands were cut into sheets at a row of energies, for a thermal mean at 295 K, and Chambers's formula was summed over the electrons' semiclassical orbits on them, without magnetic breakdown. Except in any section on phonons, the scattering isn't calculated. Every state is assumed to have either the same mean free path λ or the same relaxation time, whose size then cancels from the weak-field Hall coefficient.", "definitions": "The Hall tensor R is that of E = (R B) × J, and is negative for electrons. Its mean is a third of its trace. The Hall density is 1/|eR|, from that mean, and counts the carriers only for a single round pocket. ρλ is the resistivity times an equal path, and its mean is that of the mean conductivity. The Hall mobility is the size of the mean R over the mean resistivity, so in an anisotropic metal it mixes directions. It's left out where the anisotropy is extreme, or puts it above the mobility for every choice of axes. The ballistic conductance is per area of the named plane. x lies along a, y in the plane of a and b, and z at right angles to both.", "tests": "Our tests, as shares of a Hall tensor's largest component (or of 0.5e-10 m³/C, if that is more), for assumed scattering: in the main method, finer meshes and sheets moved about 4,000 metals' tensors at 0 K by a median 0.3%, about one in 100 by over 10%, and the worst by 56%. Our own sum over the triangles stands in for the orbits where the usual sheets failed, where ρλ differs over tenfold between directions, or where the tensors at 0 and 295 K lie very far apart. In PBEsol, VASP with BoltzTraP2 repeated 131 cells of up to 8 atoms within a median 2.5% for equal paths and 5% for equal times, though a tenth were over about 20% off, and the worst 73%. The finer settings moved the mean transverse magnetoresistance at 100 T nm by a median 0.3% of itself and up to 20%, where it's over 0.001%. HSE06's k-mesh is twice as coarse as the others', and neither it nor the phonons' meshes were tested.", "lab_check": "Our Hall coefficients missed their lab check, which was fixed beforehand for equal paths. In 15 nonmagnetic compounds at room temperature, two of them silicides and none an aluminide, the main method's differed from the measured ones by a median 59%, with one sign wrong, and 5 of 14 elements' signs were wrong too. For equal times the compounds' differed by 57%, with no sign wrong. With the phonons' own scattering they differed by 39%, with no sign wrong, in the 14 that gave a value. Most of the measurements are of films or were read off figures, and three doubtful ones were left out. Other studies of three of our worst misses, which we looked for only afterwards, differ from those used by up to tenfold and lie nearer to ours, so these figures may overstate our errors up to twofold.", "series": ["Crystals in I4/mmm with 2 Os, 2 Si and 1 X in the primitive cell: Hall coefficients", "Crystals in I4/mmm with 1 Lu, 2 Si and 2 X in the primitive cell: Hall coefficients"], "with_the_phonons'_scattering": "Its phonons weren't calculated, so its stability is unchecked too.", "Hall_coefficient_at_295_K_for_assumed_scattering_1e-10_m3_C": {"r²SCAN": {"equal_mean_free_paths": {"field along a": 1.71, "field along c": 2.54, "mean": 1.99}, "equal_relaxation_times": {"field along a": 1.77, "field along c": 3.1, "mean": 2.21}}, "PBEsol": {"equal_mean_free_paths": {"field along a": 1.52, "field along c": 2.49, "mean": 1.84}, "equal_relaxation_times": {"field along a": 1.56, "field along c": 3.38, "mean": 2.17}}, "LAK": {"equal_mean_free_paths": {"field along a": 1.72, "field along c": 2.5, "mean": 1.98}, "equal_relaxation_times": {"field along a": 1.61, "field along c": 3.13, "mean": 2.12}}, "HSE06": {"equal_mean_free_paths": {"field along a": 1.83, "field along c": 2.64, "mean": 2.1}, "equal_relaxation_times": {"field along a": 2.01, "field along c": 1.46, "mean": 1.83}}, "r²SCAN with spin–orbit coupling": {"equal_mean_free_paths": {"field along a": 1.55, "field along c": 1.93, "mean": 1.68}, "equal_relaxation_times": {"field along a": 1.27, "field along c": 1.5, "mean": 1.35}}}, "its_mean_for_equal_paths": {"sign": "All 5 methods with a value have it positive, though they share that assumption.", "range_across_methods_1e-10_m3_C": 0.42, "as_percent_of_their_mean_size": 22.0}, "from_that_mean": {"r²SCAN": {"sign": "as of holes", "Hall_density_1e22_per_cm3": 3.14, "Hall_density_per_atom": 0.512, "Hall_mobility_for_each_nm_of_path_cm2_V_s": 1.67}, "PBEsol": {"sign": "as of holes", "Hall_density_1e22_per_cm3": 3.39, "Hall_density_per_atom": 0.552, "Hall_mobility_for_each_nm_of_path_cm2_V_s": 1.58}, "LAK": {"sign": "as of holes", "Hall_density_1e22_per_cm3": 3.16, "Hall_density_per_atom": 0.514, "Hall_mobility_for_each_nm_of_path_cm2_V_s": 1.67}, "HSE06": {"sign": "as of holes", "Hall_density_1e22_per_cm3": 2.97, "Hall_density_per_atom": 0.484, "Hall_mobility_for_each_nm_of_path_cm2_V_s": 1.63}, "r²SCAN with spin–orbit coupling": {"sign": "as of holes", "Hall_density_1e22_per_cm3": 3.72, "Hall_density_per_atom": 0.606, "Hall_mobility_for_each_nm_of_path_cm2_V_s": 1.33}}, "by_band_in_r²SCAN_for_equal_paths": {"about": "The bands near the Fermi level, upwards in energy, but for those with next to no part. Two that a screw axis sticks together on a face of the zone count as one.", "bands": [{"percent_of_the_conductivity": 2.1, "part_of_the_mean_Hall_coefficient_1e-10_m3_C": 0.348}, {"percent_of_the_conductivity": 5.8, "part_of_the_mean_Hall_coefficient_1e-10_m3_C": 0.49}, {"percent_of_the_conductivity": 11.1, "part_of_the_mean_Hall_coefficient_1e-10_m3_C": 0.722}, {"percent_of_the_conductivity": 59.5, "part_of_the_mean_Hall_coefficient_1e-10_m3_C": 1.6}, {"percent_of_the_conductivity": 21.5, "part_of_the_mean_Hall_coefficient_1e-10_m3_C": -1.17}]}, "magnetoresistance": {"about": "The rise of the resistivity in a field, in % and to no finer than 0.001, for equal paths. It depends only on the field times the path. A mean is over fields and currents along x, y and z. These values have no lab check.", "transverse_mean": {"r²SCAN": {"100 T nm": 0.71, "1000 T nm": 21.0}, "PBEsol": {"100 T nm": 0.74, "1000 T nm": 22.0}, "LAK": {"100 T nm": 0.71, "1000 T nm": 21.0}, "HSE06": {"100 T nm": 0.73, "1000 T nm": 20.0}, "r²SCAN with spin–orbit coupling": {"100 T nm": 0.53, "1000 T nm": 20.0}}, "longitudinal_mean": {"r²SCAN": {"100 T nm": 0.29, "1000 T nm": 8.8}, "PBEsol": {"100 T nm": 0.3, "1000 T nm": 9.3}, "LAK": {"100 T nm": 0.3, "1000 T nm": 8.9}, "HSE06": {"100 T nm": 0.28, "1000 T nm": 8.5}, "r²SCAN with spin–orbit coupling": {"100 T nm": 0.19, "1000 T nm": 8.1}}, "in_r²SCAN_at_100_T_nm": {"field along x": {"current along x": 0.36, "current along y": 0.78, "current along z": 0.83}, "field along y": {"current along x": 0.78, "current along y": 0.36, "current along z": 0.83}, "field along z": {"current along x": 0.5, "current along y": 0.5, "current along z": 0.16}}}, "Fermi_surface": {"r²SCAN": {"rho_lambda_1e-16_ohm_m2": {"along a": 13.4, "along c": 9.66, "mean": 11.9}, "mean_speed_1e5_m_s": 5.45, "ballistic_conductance_1e15_S_m2": {"(001)": 0.688, "(100)": 0.596, "(110)": 0.565, "(101)": 0.621, "(111)": 0.574}}, "PBEsol": {"rho_lambda_1e-16_ohm_m2": {"along a": 13.1, "along c": 9.47, "mean": 11.6}, "mean_speed_1e5_m_s": 5.34, "ballistic_conductance_1e15_S_m2": {"(001)": 0.698, "(100)": 0.606, "(110)": 0.578, "(101)": 0.632, "(111)": 0.588}}, "LAK": {"rho_lambda_1e-16_ohm_m2": {"along a": 13.2, "along c": 9.74, "mean": 11.8}, "mean_speed_1e5_m_s": 5.32, "ballistic_conductance_1e15_S_m2": {"(001)": 0.683, "(100)": 0.601, "(110)": 0.568, "(101)": 0.625, "(111)": 0.577}}, "HSE06": {"rho_lambda_1e-16_ohm_m2": {"along a": 15.1, "along c": 9.9, "mean": 12.9}, "mean_speed_1e5_m_s": 5.9, "ballistic_conductance_1e15_S_m2": {"(001)": 0.668, "(100)": 0.541, "(110)": 0.502, "(101)": 0.57, "(111)": 0.514}}, "r²SCAN with spin–orbit coupling": {"rho_lambda_1e-16_ohm_m2": {"along a": 14.1, "along c": 10.3, "mean": 12.6}, "mean_speed_1e5_m_s": 5.04, "ballistic_conductance_1e15_S_m2": {"(001)": 0.655, "(100)": 0.568, "(110)": 0.539, "(101)": 0.585, "(111)": 0.541}}}, "at_0_K": {"Hall_coefficient_1e-10_m3_C": {"r²SCAN": {"equal_mean_free_paths": {"field along a": 1.73, "field along c": 2.55, "mean": 2.0}, "equal_relaxation_times": {"field along a": 1.78, "field along c": 3.12, "mean": 2.23}}}, "largest_change_of_a_component_with_finer_meshes_and_sheets_in_r²SCAN": {"equal_mean_free_paths": {"1e-10_m3_C": 0.001, "percent_of_the_largest_component": 0.1}, "equal_relaxation_times": {"1e-10_m3_C": 0.001, "percent_of_the_largest_component": 0.0}}}, "copper_calculated_likewise": {"Hall_coefficient_at_295_K_1e-10_m3_C": {"with_the_phonons'_scattering": {"r²SCAN": -0.399, "PBEsol": -0.389, "RPBE": -0.477}, "equal_mean_free_paths": {"r²SCAN": -0.357, "PBEsol": -0.358, "LAK": -0.35, "HSE06": -0.375}, "equal_relaxation_times": {"r²SCAN": -0.452, "PBEsol": -0.453, "LAK": -0.444, "HSE06": -0.472}}, "transverse_magnetoresistance_at_100_T_nm_percent": {"r²SCAN": 0.027, "PBEsol": 0.027, "LAK": 0.027, "HSE06": 0.028}}, "structure_in_r²SCAN": {"conventional_cell": {"lengths_A": [4.1442, 4.1442, 9.4792], "angles_deg": [90.0, 90.0, 90.0]}, "primitive_vectors_A": [[-2.0721, 2.0721, 4.7396], [2.0721, -2.0721, 4.7396], [2.0721, 2.0721, -4.7396]], "fractional_sites": [["Lu", 0.0, 0.0, 0.0], ["Os", 0.75, 0.25, 0.5], ["Os", 0.25, 0.75, 0.5], ["Si", 0.3723, 0.3723, 0.0], ["Si", 0.6277, 0.6277, 0.0]]}, "run_times": ["r²SCAN relaxation of the crystal, with a search for lower electronic states, in our DFT code (5 atoms): 460 s on 32 vCPUs (Intel Xeon).", "r²SCAN Fermi sheets at 295 K, with their orbits in a magnetic field, in our DFT code (5 atoms): 203 s on 16 vCPUs (AMD EPYC).", "r²SCAN Fermi sheets at 0 K, with their orbits in a magnetic field, in our DFT code, 2 runs (5 atoms): 29 to 44 s each on 16 vCPUs (AMD EPYC, AMD EPYC 9R45).", "PBEsol Fermi sheets at 295 K, with their orbits in a magnetic field, in our DFT code (5 atoms): 115 s on 16 vCPUs (AMD EPYC).", "LAK Fermi sheets at 295 K, with their orbits in a magnetic field, in our DFT code (5 atoms): 201 s on 16 vCPUs (Intel Xeon).", "HSE06 Fermi sheets at 295 K, with their orbits in a magnetic field, in our DFT code (5 atoms): 197 s on 16 vCPUs (Intel Xeon).", "r²SCAN with spin–orbit coupling Fermi sheets at 295 K, with their orbits in a magnetic field, in our DFT code (5 atoms): 265 s on 16 vCPUs (AMD EPYC 9755)."]}